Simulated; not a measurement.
{"property": "hyperfine couplings of a paramagnetic defect, as ESR and ENDOR would see them", "host": "anatase TiO₂", "formula": "TiO2", "defect": "Al on a site of Ti next to Y on a site of Ti", "symbol": "Al_Ti–Y_Ti", "charge": -1, "spin_S": "1/2", "method": "Every coupling is calculated by DFT, and not measured, in the plane-wave PAW program VASP 6.6.1 (a patched build), with the tensors as in Szász, Hornos, Marsman and Gali (Phys. Rev. B 88, 075202). Each is under its method's name: the screened hybrid HSE06; DD-PBE0, an unscreened hybrid with a share of 1/ε∞ = 0.166 of exact exchange (with ε∞ from r²SCAN in our DFT code); the meta-GGA r²SCAN; or the GGA PBEsol. With less exact exchange a trapped carrier tends to spread further. The cell has 162 sites, on r²SCAN's lattice from our DFT code, with the Γ point alone, a cutoff of 400 eV and the PAW files Al_GW, O, Ti_sv and Y_sv. The starting structure and the spin came from an earlier search over sites, shapes and spins, in r²SCAN and HSE06 in our DFT code. HSE06 relaxed it at that spin, aiming at forces under 0.05 eV/Å. Each method was then made self-consistent at that one structure and spin, from HSE06's orbitals. The contact term includes VASP's perturbative term for the core's polarisation at O and Ti, which VASP finds with a GGA's potential in every method. It leaves out the frozen core's polarisation at Al and Y. The calculation is scalar-relativistic, with no spin–orbit coupling, and so has no g shift and no orbital term. It has no vibrations either. Nuclear spins, moments and abundances are from EasySpin's table, after Stone (IAEA INDC(NDS)-0658 and 0650).", "lab_check": "For nuclei other than transition-metal guests' own, the method passed its check against 73 measured couplings of 45 centres: HSE06's median error in a coupling's size was 7%, with 65 within 30%. DD-PBE0's was 7%, r²SCAN's 10% and PBEsol's 19%. HSE06's median error in 16 measured quadrupole couplings' sizes was 8%, and 58 of 71 centres had the point group of their source's model. Signs weren't checked, and many of the measured values were read from abstracts or from others' tables. Another 8 measured centres have no finished calculation.", "known_error": "In tests in HSE06 on a few centres, the largest coupling of the atom with the most spin changed by up to 7% in a cell twice as large (5 centres, in SiC, AlN, Si₃N₄ and HfO₂), by up to 3% with a higher cutoff and finer grids (9 centres), and by under 1% when relaxed further (10). In the first two of those tests, weaker couplings changed by up to 11% and 6%. All of those were at the Γ point. For five more centres in smaller cells of InGaZnO₄, In₂O₃ and ZnO, three of them at a mean-value point, the higher cutoff and finer grids changed none by over 4%. In narrower gaps the spin reaches further, and the errors are larger: for Se⁺ in Si, in PBEsol, 512 sites on a mesh changed the nearest Si's coupling by about 20%, and a weaker one by over a factor of two. Each PAW file was tested on a few small radicals or free ions, against all-electron X2C in PySCF in the same functional, with the coupling's operator by our own code. Each isotope below has VASP's error in a for the worst test with s-like spin, and for the worst with pure p or d spin, whose a comes from polarisation alone, where there was such a test. Those errors are percentages of the all-electron HSE06 value, and a positive one lies on the side away from zero. With p or d spin, much of r²SCAN's and PBEsol's difference from HSE06 in a is this error in the core's treatment, so b and the atoms' spins compare the functionals more fairly. The field gradients weren't tested in that way. Quadrupole couplings of B, Zn, Ga, Ge and In may be somewhat off. Searching 61 defects again, with three times the random moves, found a lower state at 7 of their 183 stable charges (4%).", "definitions": "Couplings are for H = S·A·I, with the state's whole spin S, and include the sign of the isotope's magnetic moment. The isotropic part a is the contact term. The axial part b is half of the dipolar principal value of largest size, so an axial tensor has a + 2b along its axis and a − b across it. At g = 2, 28.0 MHz splits a line by 1 mT. Vzz is the electric field gradient's principal value of largest size, and η is |Vxx − Vyy|/|Vzz|. In the methods other than HSE06, b and Vzz are from the principal values whose axes lie nearest to HSE06's. An atom's spin is the net spin, in electrons, of all the space that is nearer to it than to any other atom, so a vacancy's is shared among its neighbours. The parts by angular momentum are those within its PAW sphere, which misses much of a diffuse orbital and can take in some of a neighbour's. Places are in Å from the defect's middle. They and the axes are in the Cartesian frame of the primitive cell below. A small v is a vacancy.", "notes": ["In the search this charge was never the lowest, at any Fermi level in the gap, so it would be seen only out of equilibrium, as after light or irradiation.", "The quadrupole coupling of Al may be somewhat too small, through its PAW file."], "structure_in_HSE06": {"in_words": "One Al lies on a 6-fold site of Ti, with 6 O at 1.85 to 2.03 Å. One Y lies on a 6-fold site of Ti, with 6 O at 2.12 to 2.34 Å. Those two atoms are 3.19 Å apart.", "atoms_as_element_x_y_z_spin": ["Al 0.00 1.02 1.23 -0.01", "Y 0.00 -1.02 -1.23 0.00", "O 0.00 2.83 0.84 0.00", "O -0.01 1.02 -0.63 0.00", "O 0.00 0.97 3.11 0.00", "O -1.86 0.83 1.51 0.03", "O 1.86 0.83 1.51 0.03", "O 0.00 -1.01 1.12 0.90", "O -2.04 -1.05 -1.83 0.00", "O 2.04 -1.05 -1.83 0.00", "O 0.00 -3.10 -0.69 0.00", "O 0.00 -1.04 -3.46 0.00"]}, "spin_on_all_atoms_by_element": {"HSE06": {"Al": -0.01, "O": 1.03, "Ti": -0.03, "Y": 0.0}, "DD-PBE0": {"Al": -0.01, "O": 1.03, "Ti": -0.03, "Y": 0.0}, "r²SCAN": {"Al": -0.01, "O": 1.04, "Ti": -0.03, "Y": 0.0}, "PBEsol": {"Al": -0.01, "O": 1.03, "Ti": -0.03, "Y": 0.0}}, "isotopes": {"²⁷Al": {"I": "5/2", "γ/2π_MHz/T": 11.103, "Q_barn": 0.1466, "natural_abundance_percent": 100.0, "tests_on_radicals": {"with s-like spin": {"all_electron_a_in_HSE06_MHz": 640, "VASP's_error_percent": {"HSE06": -1, "r²SCAN": -5, "PBEsol": 0}}, "with pure p spin": {"all_electron_a_in_HSE06_MHz": -118, "VASP's_error_percent": {"HSE06": 4, "r²SCAN": 11, "PBEsol": -4}}, "VASP's_error_in_b_in_HSE06_percent": 0}}, "⁸⁹Y": {"I": "1/2", "γ/2π_MHz/T": -2.095, "natural_abundance_percent": 100.0, "tests_on_radicals": {"with pure d spin": "none", "with s-like spin": {"all_electron_a_in_HSE06_MHz": -782, "VASP's_error_percent": {"HSE06": 3, "r²SCAN": 4, "PBEsol": 3}}, "VASP's_error_in_b_in_HSE06_percent": 8}}, "¹⁷O": {"I": "5/2", "γ/2π_MHz/T": -5.774, "Q_barn": -0.0256, "natural_abundance_percent": 0.038, "tests_on_radicals": {"with s-like spin": {"all_electron_a_in_HSE06_MHz": -275, "VASP's_error_percent": {"HSE06": 3, "r²SCAN": 15, "PBEsol": 6}}, "with pure p spin": {"all_electron_a_in_HSE06_MHz": -58.8, "VASP's_error_percent": {"HSE06": 5, "r²SCAN": 69, "PBEsol": 19}}, "VASP's_error_in_b_in_HSE06_percent": 2}}, "⁴⁷Ti": {"I": "5/2", "γ/2π_MHz/T": -2.404, "Q_barn": 0.302, "natural_abundance_percent": 7.44, "tests_on_radicals": {"with pure d spin": {"all_electron_a_in_HSE06_MHz": 54.8, "VASP's_error_percent": {"HSE06": 21, "r²SCAN": -7}}, "with s-like spin": {"all_electron_a_in_HSE06_MHz": -40.1, "VASP's_error_percent": {"HSE06": -18, "r²SCAN": 28, "PBEsol": -20}}, "VASP's_error_in_b_in_HSE06_percent": 6}}}, "about_the_shells": "No symmetry was imposed on the runs. The approximate point group has those of the crystal's operations that keep the nearby atoms within 0.07 Å (0.2 Å in a flexible network, if its bonds match), and the main spins and their couplings within 15%, in HSE06 or on a mesh if one was run. Spins and tensors are averaged over it, since the supercell and its k-point often have less symmetry than the defect. Where they split like nuclei by more than that, the group found is too low. A shell is the nuclei of one element that lie about as far from the defect's middle and whose principal values match within about 5% of the largest, by symmetry or by chance. Its values are their mean, and its place, neighbours and axis are those of one of them. Only the defect's own atoms, those with the most spin and the most strongly coupled are given, and none that lies nearly as close to the defect's image in the next cell. The values are for one frozen structure, whose spin can be gathered on fewer atoms than ESR finds. A real centre that hops or tunnels between like distortions shows their average, and one on another of the host's sites may differ.", "approximate_point_group": "Cs", "shells": [{"nucleus": "²⁷Al", "count": 1, "role": "the defect's own", "place_Å": "0.00 1.02 1.23", "from_the_nearest_atom_with_the_most_spin_Å": 2.03, "neighbours": "6 O at 1.85 to 2.03 Å", "spin_on_each_atom": {"HSE06": -0.006, "DD-PBE0": -0.006, "r²SCAN": -0.007, "PBEsol": -0.006}, "spin_in_its_sphere_in_HSE06": {"s": -0.002, "p": -0.003, "d": -0.002}, "isotropic_a_MHz": {"HSE06": -13.1, "DD-PBE0": -13.0, "r²SCAN": -13.2, "PBEsol": -13.6}, "axial_b_MHz": {"HSE06": 1.01, "DD-PBE0": 0.97, "r²SCAN": 0.85, "PBEsol": 0.73}, "principal_values_in_HSE06_MHz": [-14.1, -14.1, -11.1], "axis_of_b_in_HSE06": "0.00 1.00 0.10", "quadrupole_coupling_eQVzz/h_MHz": {"HSE06": -5.04, "DD-PBE0": -4.93, "r²SCAN": -4.66, "PBEsol": -4.59}, "η_in_HSE06": 0.88}, {"nucleus": "⁸⁹Y", "count": 1, "role": "the defect's own", "place_Å": "0.00 -1.02 -1.23", "from_the_nearest_atom_with_the_most_spin_Å": 2.34, "neighbours": "6 O at 2.12 to 2.34 Å", "spin_on_each_atom": {"HSE06": -0.001, "DD-PBE0": -0.001, "r²SCAN": -0.002, "PBEsol": -0.001}, "spin_in_its_sphere_in_HSE06": {"s": -0.001, "p": -0.002, "d": -0.003}, "isotropic_a_MHz": {"HSE06": 5.03, "DD-PBE0": 4.76, "r²SCAN": 5.4, "PBEsol": 4.57}, "axial_b_MHz": {"HSE06": -0.51, "DD-PBE0": -0.48, "r²SCAN": -0.51, "PBEsol": -0.42}, "principal_values_in_HSE06_MHz": [5.85, 5.23, 4.02], "axis_of_b_in_HSE06": "1.00 0.00 0.00"}, {"nucleus": "¹⁷O", "count": 1, "role": "the one with the most spin in HSE06", "place_Å": "0.00 -1.01 1.12", "neighbours": "1 Al at 2.03 Å, 1 Ti at 2.16 Å and 1 Y at 2.34 Å", "spin_on_each_atom": {"HSE06": 0.9, "DD-PBE0": 0.867, "r²SCAN": 0.847, "PBEsol": 0.727}, "spin_in_its_sphere_in_HSE06": {"s": 0.013, "p": 0.71}, "isotropic_a_MHz": {"HSE06": -49.8, "DD-PBE0": -42.7, "r²SCAN": -100, "PBEsol": -28.2}, "core's_part_of_a_in_HSE06_MHz": 112, "axial_b_MHz": {"HSE06": -131, "DD-PBE0": -127, "r²SCAN": -125, "PBEsol": -105}, "principal_values_in_HSE06_MHz": [-313, 82.7, 80.5], "axis_of_b_in_HSE06": "1.00 0.00 0.00", "quadrupole_coupling_eQVzz/h_MHz": {"HSE06": -14.9, "DD-PBE0": -14.3, "r²SCAN": -14.0, "PBEsol": -11.3}, "η_in_HSE06": 0.33}, {"nucleus": "¹⁷O", "count": 2, "place_Å": "1.87 -2.90 1.53", "from_the_nearest_atom_with_the_most_spin_Å": 2.69, "neighbours": "3 Ti at 1.92 to 2.00 Å", "spin_on_each_atom": {"HSE06": 0.032, "DD-PBE0": 0.038, "r²SCAN": 0.042, "PBEsol": 0.057}, "spin_in_its_sphere_in_HSE06": {"s": 0.001, "p": 0.029}, "isotropic_a_MHz": {"HSE06": -8.89, "DD-PBE0": -8.43, "r²SCAN": -10.9, "PBEsol": -7.28}, "core's_part_of_a_in_HSE06_MHz": 4.71, "axial_b_MHz": {"HSE06": -5.79, "DD-PBE0": -6.63, "r²SCAN": -7.24, "PBEsol": -9.16}, "principal_values_in_HSE06_MHz": [-20.5, -3.15, -3.04], "axis_of_b_in_HSE06": "-0.44 0.87 -0.21", "quadrupole_coupling_eQVzz/h_MHz": {"HSE06": -1.17, "DD-PBE0": -1.1, "r²SCAN": -0.98, "PBEsol": -1.05}, "η_in_HSE06": 0.99}, {"nucleus": "¹⁷O", "count": 2, "place_Å": "-1.86 0.83 1.51", "from_the_nearest_atom_with_the_most_spin_Å": 2.64, "neighbours": "1 Al at 1.89 Å and 2 Ti at 1.89 to 1.99 Å", "spin_on_each_atom": {"HSE06": 0.031, "DD-PBE0": 0.038, "r²SCAN": 0.043, "PBEsol": 0.064}, "spin_in_its_sphere_in_HSE06": {"s": 0.001, "p": 0.028}, "isotropic_a_MHz": {"HSE06": -9.08, "DD-PBE0": -8.7, "r²SCAN": -11.5, "PBEsol": -7.5}, "core's_part_of_a_in_HSE06_MHz": 4.48, "axial_b_MHz": {"HSE06": -5.61, "DD-PBE0": -6.68, "r²SCAN": -7.49, "PBEsol": -10.2}, "principal_values_in_HSE06_MHz": [-20.3, -3.52, -3.43], "axis_of_b_in_HSE06": "-0.46 0.87 0.19", "quadrupole_coupling_eQVzz/h_MHz": {"HSE06": -1.12, "DD-PBE0": -1.06, "r²SCAN": -0.92, "PBEsol": -1.0}, "η_in_HSE06": 0.55}, {"nucleus": "⁴⁷Ti", "count": 1, "place_Å": "0.00 -3.17 1.22", "from_the_nearest_atom_with_the_most_spin_Å": 2.16, "neighbours": "6 O at 1.83 to 2.16 Å", "spin_on_each_atom": {"HSE06": -0.019, "DD-PBE0": -0.019, "r²SCAN": -0.02, "PBEsol": -0.018}, "spin_in_its_sphere_in_HSE06": {"s": -0.001, "p": -0.003, "d": -0.017}, "isotropic_a_MHz": {"HSE06": 2.73, "DD-PBE0": 2.52, "r²SCAN": 3.82, "PBEsol": 2.36}, "core's_part_of_a_in_HSE06_MHz": -0.9, "axial_b_MHz": {"HSE06": -0.14, "DD-PBE0": -0.14, "r²SCAN": -0.17, "PBEsol": -0.09}, "principal_values_in_HSE06_MHz": [3.0, 2.75, 2.44], "quadrupole_coupling_eQVzz/h_MHz": {"HSE06": 33.8, "DD-PBE0": 33.0, "r²SCAN": 32.7, "PBEsol": 29.5}, "η_in_HSE06": 0.38}], "agreement_between_methods": {"about": "Each is against HSE06. The overlap is 1 − Σ|s − s′|/Σ(|s| + |s′|) over all atoms, and is 1 where their spins are the same. The counts and the mean are over the shells above that have a principal value of 5 MHz or more in HSE06, and the mean is of the changes' sizes, in the principal value whose axis lies nearest to that of HSE06's largest.", "DD-PBE0": {"overlap_of_the_atoms'_spins": 0.97, "shells_with_the_same_sign_of_a": "5 of 5", "same_strongest_shell": true, "mean_change_in_the_largest_principal_value_percent": 5}, "r²SCAN": {"overlap_of_the_atoms'_spins": 0.95, "shells_with_the_same_sign_of_a": "5 of 5", "same_strongest_shell": true, "mean_change_in_the_largest_principal_value_percent": 15}, "PBEsol": {"overlap_of_the_atoms'_spins": 0.83, "shells_with_the_same_sign_of_a": "5 of 5", "same_strongest_shell": true, "mean_change_in_the_largest_principal_value_percent": 20}}, "host_crystal": {"space_group": "I4_1/amd", "primitive_cell_Å": ["-3.7775 0.0000 0.0000", "0.0000 -3.7775 0.0000", "1.8888 1.8888 4.7904"], "supercell_matrix": [[2, -1, 2], [1, -2, -2], [4, 1, 1]], "nearest_image_Å": 12.8}, "run_times": ["a rough start in PBEsol or PBEsol+U, an HSE06 relaxation, and the couplings in HSE06 and then in the three other methods, in VASP (162 atoms): 7,989 s on 16 vCPUs (AMD EPYC)."]}